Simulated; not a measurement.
{"formula": "Ba3Ag9Ga2", "space_group": "Immm", "property": "relaxed structure and formation energy", "method": {"name": "r²SCAN", "program": "dft", "known_error": "On alloys and other crystals with few anions or none in our tests, it missed measured formation enthalpies by 0.05 eV per atom and volumes by 1.5% on average. Its competing phases and elements may have used any of our builds. Put on one zero, their energies agreed within 0.13 meV per atom in nine of ten, but about one magnetic run in fifty ended in another state."}, "notes": ["DFT took every step of the relaxation. No distortion of lower symmetry was looked for, except any that an order of spins or orbitals brings, so the crystal may be unstable against one.", "The hull is built from a list of measured and predicted phases of these elements, in the same method. Most of those were relaxed by a learned potential and then loosely by DFT, which in a few left the potential's cell as it was.", "In our tests the cohesive energies of 22 transition metals missed by 0.4 eV per atom on average, and a compound carries its elements' errors in proportion.", "The states at the Fermi level are averaged over about 0.1 eV.", "A label such as Ba1 counts that element's sites, in the structure's order.", "The formation energy is relative to bcc Ba, fcc Ag and α-Ga.", "Our list of phases has no other structure of this formula, so none was compared."], "structure": {"cell": {"a": 4.804, "b": 10.377, "c": 13.52}, "sites": [["Ba", "2a", 0, 0, 0], ["Ba", "4i", 0, 0, 0.3085], ["Ag", "2d", 0.5, 0, 0.5], ["Ag", "8l", 0, 0.2804, 0.1182], ["Ag", "8l", 0, 0.3519, 0.3285], ["Ga", "4h", 0, 0.2231, 0.5]], "relaxed_in": "r²SCAN", "before_relaxation": {"source": "a guess, made by putting other elements into a known structure and scaling its cell", "space_group": "Immm", "cell": {"a": 4.794, "b": 10.107, "c": 14.31}, "sites": [["Ba", "2a", 0, 0, 0], ["Ba", "4i", 0, 0, 0.297], ["Ag", "2d", 0.5, 0, 0.5], ["Ag", "8l", 0, 0.285, 0.1323], ["Ag", "8l", 0, 0.3598, 0.3322], ["Ga", "4h", 0, 0.1984, 0.5]]}}, "values": {"formation_energy_eV_per_atom": -0.183, "energy_above_hull_meV_per_atom": 78, "cohesive_energy_eV_per_atom": 2.87, "band_gap_eV": 0.0, "states_at_fermi_level_per_eV_per_atom": 0.48, "unenhanced_sommerfeld_coefficient_mJ_per_K2_per_mol_of_atoms": 1.14, "density_g_per_cm3": 7.5, "volume_Å3_per_atom": 24.07, "magnetic_order": "none", "dimensions_of_bonding": 3, "is_polar": false, "nearest_neighbours_Å": {"Ag–Ga": 2.68, "Ag–Ag": 2.78, "Ba–Ag": 3.32}, "neighbours": {"Ba1": "12 Ag (4 at 3.32 and 8 at 3.67 Å), 4 Ga at 3.75 Å and 2 Ba at 4.17 Å", "Ba2": "14 Ag at 3.40 to 3.88 Å, 2 Ga at 3.47 Å and 1 Ba at 4.17 Å", "Ag1": "4 Ag at 2.78 Å, 4 Ga at 3.34 Å and 4 Ba at 3.53 Å", "Ag2": "5 Ag at 2.78 to 3.20 Å, 2 Ga at 2.89 Å and 4 Ba (1 at 3.32, 2 at 3.46 and 1 at 3.88 Å)", "Ag3": "1 Ga at 2.68 Å, 4 Ag (2 at 2.86, 1 at 2.94 and 1 at 3.07 Å) and 5 Ba (2 at 3.40, 1 at 3.66 and 2 at 3.67 Å)", "Ga": "8 Ag (2 at 2.68, 4 at 2.89 and 2 at 3.34 Å) and 4 Ba (2 at 3.47 and 2 at 3.75 Å)"}, "lowest_mixture_of_other_formulas": [{"formula": "BaAg5", "space_group": "P6/mmm", "share_of_atoms": 0.714, "formation_energy_eV_per_atom": -0.164, "structure_is_from": "the Materials Project"}, {"formula": "BaGa2", "space_group": "P6/mmm", "share_of_atoms": 0.214, "formation_energy_eV_per_atom": -0.577, "structure_is_from": "the Materials Project"}, {"formula": "BaAg2", "space_group": "P6/mmm", "share_of_atoms": 0.071, "formation_energy_eV_per_atom": -0.291, "structure_is_from": "the Materials Project"}], "energy_above_that_mixture_meV_per_atom": 78}, "notes_on_the_results": {"notes": ["The BaAg₂ in the mixture lies 7 meV per atom below a measured form, which is in space group Imma (COD 2009180).", "No lower state came from starting with parallel spins."]}, "run_times": {"relaxation_and_ground_state": ["The learned potential PET-MAD, first guess at the structure, which DFT may not use (14 atoms): 12 s on 4 vCPUs (AMD EPYC).", "r²SCAN single point, 6 runs (14 atoms): from 24 s (96 k-points, light settings) to 32 s (45 k-points, spin-polarised) on 4 vCPUs, summing to 2.8 min.", "r²SCAN single point, 4 runs (14 atoms): from 11 s (288 k-points) to 14 s (96 k-points, spin-polarised, light settings) on 16 vCPUs, summing to 48 s.", "r²SCAN relaxation, 4 runs (14 atoms): from 7 s (48 k-points, 4 steps) to 22 s (135 k-points, 7 steps) on 16 vCPUs (AMD EPYC), summing to 62 s.", "r²SCAN single point with band energies (14 atoms, 135 k-points, bands at 148 k-points): 24 s on 16 vCPUs (AMD EPYC).", "Together these used 48 vCPU-minutes."]}}